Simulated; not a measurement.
{"formula": "Ba4Pd2Zn3", "space_group": "C2/m", "property": "plasma frequency and Fermi velocity", "method": {"name": "r²SCAN", "program": "The DFT code and BoltzTraP2 26.3.1", "known_error": "In our tests on 28 metals, its plasma frequencies missed the measured ones by 13% in the median and were mostly too high, most of all in the magnets Fe and FeSn, at 1.7 and 2.6 times the measured."}, "notes": ["BoltzTraP2 interpolated the bands from 2201 irreducible k-points. The sums over the Fermi surface are at 300 K, without spin–orbit coupling. The plasma frequency is Drude's, unscreened. All electrons are taken to have one mean free path λ, which isn't calculated. Correlations that make electrons heavier are left out.", "These are the figures of the magnetic order that is given, and can change much with that order."], "values": {"plasma_frequency_eV": 2.13, "rms_fermi_velocity_1e5_m_per_s": 2.98, "resistivity_times_mean_free_path_1e-16_ohm_m2": 34.8, "lowest_plasma_frequency_eV": 1.61, "highest_plasma_frequency_eV": 2.54, "resistivity_times_mean_free_path_along_best_axis_1e-16_ohm_m2": 25.7, "resistivity_times_mean_free_path_along_worst_axis_1e-16_ohm_m2": 59.1}, "structure": {"cell": {"a": 17.176, "b": 4.27, "c": 7.946, "beta": 110.33}, "sites": [["Ba", "4i", 0.23, 0, 0.1868], ["Ba", "4i", 0.4215, 0, 0.6053], ["Pd", "4i", 0.4187, 0, 0.0468], ["Zn", "2a", 0, 0, 0], ["Zn", "4i", 0.0895, 0, 0.7713]], "relaxed_in": "r²SCAN", "starting_structure": "a calculated one from the Alexandria database"}, "ground_state": {"method": "r²SCAN", "program": "dft", "energy_above_hull_meV_per_atom": 64, "magnetic_order": "antiferromagnetic"}, "notes_on_the_results": {"notes": ["The plasma frequency is 2.54 eV along b, 2.14 at 2° from c and 1.61 at 2° from the normal to the bc plane, with a root mean square of 2.13. On their own k-mesh, these sums have 0.59 states per eV and atom at the Fermi level.", "The resistivity times λ is 25.7 × 10⁻¹⁶ Ω m² along b, 33.1 at 2° from c and 59.1 at 2° from the normal to the bc plane, with a harmonic mean of 34.8.", "The remaining notes are on the crystal's structure and ground state.", "Each spin is spread over several atoms or lies between them. The spin density's absolute value adds up to 1.12 μB per formula unit, and the moments within atomic spheres, without their signs, to 0.12. The state that counts as parallel spins has a net moment of 0.53 μB per formula unit, though part of that state's own spin density is opposed, so that its absolute value adds up to 1.03. DFT often gives a metal weak moments that the real one lacks, so this one's may not be real."]}, "run_times": {"this_property": ["r²SCAN single point with band energies, 14 runs (18 atoms, 196 k-points, spin-polarised): from 87 s (bands at 46 k-points) to 9.3 min (bands at 440 k-points) on 16 vCPUs (Intel Xeon), summing to 53 min.", "BoltzTraP2, band interpolation and Boltzmann transport, 5 runs (18 atoms, 24 bands): from 4 s (296 irreducible k-points) to 40 s (2,201 irreducible k-points) on 4 vCPUs, summing to 67 s.", "Together these used 14 vCPU-hours."]}}